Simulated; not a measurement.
{"step": "CH3N(CH)CH3* → N(CH3)2* + CH*", "face": "NiAl(110)", "about": "Part of a network of reactions for the thermal atomic layer deposition of NiAl on itself. The slab was cut from the crystal at rev-vdW-DF2's lattice (a = 2.881 Å), and is 6.2 Å thick, with its lowest 50% of atoms held and Al and Ni outermost. In rev-vdW-DF2 it had the lowest surface energy of 8 endings of 5 low-index faces that aren't polar, each in its smallest cell, at chemical potentials midway between those of the film's equilibria with its two neighbouring solids. In rev-vdW-DF2's tests of this slab with Cl, CO and an adatom, a finer k-mesh than the energies' moved an energy of adsorption by up to 0.02 eV (1.2%), a wider cell (where the site was the same) by 0.01 eV (1.1%), and more held layers by 0.04 eV (2.9%), where the percentages are of those energies' mean size.", "method": "Plane-wave PAW DFT in our DFT code. rev-vdW-DF2 made the structures and vibrations, from starts that learned potentials proposed, and r²SCAN+rVV10, optB88-vdW and RPBE are single points on those structures. optB88-vdW is close kin to rev-vdW-DF2, so their agreement shows little, and RPBE has no dispersion, so it binds large fragments too weakly. A star marks what is adsorbed. Each fragment is alone in its cell on a clean face, where a film that grows is crowded and rough. Energies are electronic, with no zero-point energy unless they say so. The slab is Al32Ni32, with its lowest 32 atoms held, in a cell of 0.94 nm² by 22.5 Å, with a dipole correction. Its k-mesh is 2×2 shifted for structures and 3×3 for energies, which are extrapolated from a Gaussian smearing of 0.2 eV. Each energy had a search for lower electronic states. rev-vdW-DF2's also tested for a magnet, and the other methods have spin only where it found one. Wavenumbers are with the slab held still, so by the reduced mass the stretch of a bond to one of its atoms is too low, by up to about half where that atom is much the lighter. Reactants and products are each at their lowest found, and apart, from runs that aren't among those timed here. Atoms count as bonded within 1.22 times the sum of their covalent radii plus 0.1 Å, and hollows of different stacking aren't told apart.", "search": "The learned potential PET-MAD began 18 scans and 40 guesses with the bonds half made, and refined the lowest, which it also tried at 24 other places. Another learned potential climbed from 32 copies of the lowest tops. DFT tried 1 of the lowest paths, and a lower one may exist. Moves between sites and conformers are taken to be faster than the step. One calculator jumped between all these structures, which is the likely cause of any warning on its trajectory's energy.", "known_errors": ["Against 15 barriers of small molecules on Ru, Rh, Ir and NiAl, derived from measurements (three are those of functionals that match molecular beams, one of them RPBE), the mean absolute error was 0.41 eV (46% of the mean size) in rev-vdW-DF2, 0.50 (55%) in r²SCAN+rVV10, 0.35 (39%) in optB88-vdW and 0.16 (18%) in RPBE. On average rev-vdW-DF2 put the 7 from the gas 0.56 eV (77%) too low, the 5 splittings on the surface 0.29 eV (31%) too low and the 3 recombinations 0.28 eV (22%) too high. In rev-vdW-DF2, 29 differences between them of over 0.2 eV (0.87 on average) were 58% off, and 86% had the right sign. So rev-vdW-DF2 missed our pass mark (0.2 eV and 25%, with differences under 50% off and 85% right in sign). RPBE met it. Trends between faces are barely tested. No measured case had a halogen, a precursor or a large ligand, or was on Mo or a silicide.", "A random 162 steps were searched again on PET-MAD alone, about three times as hard and from another seed. In rev-vdW-DF2 its top was over 0.1 eV lower (about 14% of a typical barrier) in 24, and that much higher in 11. Only 10 of the lower ones were converged saddles that lead to the products, and those were at most 0.5 eV lower.", "As a test of the program alone, VASP made r²SCAN+rVV10 single points on the same structures for 1099 steps of smaller fragments without spin. Its barriers differed from our DFT code's by a mean 0.004 eV (0.6% of their mean size), and by at most 0.03."], "outcome": "The top is a saddle that was converged on DFT's forces, with a negative curvature along its mode. DFT relaxations from its two sides gave the structures before and after it. Those could stop at 0.05 eV/Å, so either may be a shelf and no true minimum.", "top_above_the_reactants_eV": {"rev-vdW-DF2": 0.9, "r²SCAN+rVV10": 0.95, "optB88-vdW": 0.91, "RPBE": 0.74, "range": "0.21 eV, 24% of their mean size (0.05 eV without RPBE)"}, "reaction_energy_eV": {"rev-vdW-DF2": -0.02, "r²SCAN+rVV10": -0.02, "optB88-vdW": -0.07, "RPBE": -0.05, "range": "0.05 eV, of values near zero (0.05 eV without RPBE)", "signs": "too near zero to tell"}, "rates": {"about": "By transition-state theory, at kT/h over the highest in free energy of the top and the two sides, with no tunnelling, diffusion or count of equivalent paths. Where two fragments meet, a constant is per site, and is to be multiplied by both coverages. The adsorbate's atoms vibrate harmonically on a rigid slab, with imaginary modes and those under 50 cm⁻¹ raised to that, which understates the entropy of what is loosely bound.", "°C": [200, 300, 400], "forward": {"rev-vdW-DF2_zero_point_change_to_the_top_eV": -0.11, "rev-vdW-DF2_prefactor_over_the_top_at_300_°C_per_s": "3.9e+13", "log10_rate_constant_per_s": {"rev-vdW-DF2": [5.1, 6.6, 7.7], "r²SCAN+rVV10": [4.5, 6.2, 7.3], "optB88-vdW": [5.0, 6.6, 7.7], "RPBE": [6.8, 8.0, 9.0], "range": [2.3, 1.8, 1.7], "range_without_RPBE": [0.6, 0.4, 0.4]}}, "backward": {"rev-vdW-DF2_zero_point_change_to_the_top_eV": -0.02, "rev-vdW-DF2_prefactor_over_the_top_at_300_°C_per_s": "1.4e+13", "log10_rate_constant_per_s": {"rev-vdW-DF2": [3.4, 5.2, 6.4], "r²SCAN+rVV10": [2.9, 4.8, 6.0], "optB88-vdW": [2.9, 4.7, 6.0], "RPBE": [4.8, 6.3, 7.3], "range": [1.9, 1.6, 1.3], "range_without_RPBE": [0.5, 0.5, 0.4]}}}, "in_rev-vdW-DF2": {"apart": {"CH3N(CH)CH3*": "C to 2 Al and 1 Ni; N to 1 Al", "N(CH3)2*": "N to 2 Al", "CH*": "C to 2 Al and 2 Ni"}, "along_the_path": {"before": {"eV_against_the_top_on_the_structures_mesh": -0.68, "parting_C1–N3_Å": 1.51, "bonded": "C to 1 Al and 2 Ni; N to 1 Al"}, "top": {"eV_against_the_top_on_the_structures_mesh": 0.0, "parting_C1–N3_Å": 2.21, "bonded": "C to 2 Al and 2 Ni; N to 1 Al"}, "after": {"eV_against_the_top_on_the_structures_mesh": -0.41, "parting_C1–N3_Å": 3.11, "bonded": "C to 2 Al and 2 Ni; N to 1 Al"}}, "at_the_top": {"bonds_to_the_slab_Å": {"C1–Ni(s)": [1.91, 1.91], "C1–Al(s)": [2.22, 2.33], "N3–Al(s)": [1.91]}, "own_bonds_Å": {"N3–C4": 1.45, "N3–C8": 1.45}, "bader_charge_e": -1.34, "bader_charges_e": {"C1": -0.91, "N3": -1.17, "C4": 0.34, "C8": 0.34}, "work_function_eV": {"clean": 4.89, "with_it": 4.14}, "d_band_centre_of_the_bonded_atoms_when_clean_eV": -1.53, "largest_move_of_a_slab_atom_Å": 0.33, "wavenumbers_cm-1": "176i 83 112 115 169 198 261 271 285 471 475 503 651 907 922 1015 1059 1099 1145 1207 1372 1390 1400 1418 1421 1437 2871 2875 2919 2923 2960 2962 2963", "structure_Å": "C1 0.00 0.00 1.09; H2 -0.33 0.24 2.11; N3 1.55 -1.10 2.23; C4 0.88 -2.09 3.04; H5 1.61 -2.77 3.52; H6 0.19 -2.70 2.43; H7 0.28 -1.61 3.85; C8 2.26 -0.13 3.04; H9 1.61 0.27 3.85; H10 2.60 0.72 2.43; H11 3.15 -0.59 3.52; Al(s) -1.67 1.18 -0.03; Al(s) 1.71 -1.21 0.33; Ni(s) 0.87 1.24 -0.08; Ni(s) -0.88 -1.23 -0.08"}}, "run_times": ["a search for a fragment's poses with the learned potential PET-MAD (75 atoms): 352 s on 16 vCPUs (AMD EPYC).", "a search for a step's saddles with the learned potential PET-MAD (75 atoms): 451 s on 16 vCPUs (AMD EPYC).", "rev-vdW-DF2 search for a saddle and its ends in our DFT code, with the learned potential PET-MAD choosing the steps (75 atoms): 282 s on 16 vCPUs (AMD EPYC).", "rev-vdW-DF2 relaxation of a slab in our DFT code (64 atoms): 23 s on 16 vCPUs (AMD EPYC).", "rev-vdW-DF2 single point on a slab in our DFT code, with a search for lower electronic states, 3 runs (64 to 75 atoms): 11 to 186 s each on 16 vCPUs (AMD EPYC).", "r²SCAN+rVV10 single point on a slab in our DFT code, with a search for lower electronic states, 2 runs (64 to 75 atoms): 71 to 100 s each on 16 vCPUs (AMD EPYC).", "optB88-vdW single point on a slab in our DFT code, with a search for lower electronic states, 2 runs (64 to 75 atoms): 18 to 44 s each on 16 vCPUs (AMD EPYC).", "RPBE single point on a slab in our DFT code, with a search for lower electronic states, 2 runs (64 to 75 atoms): 17 to 36 s each on 16 vCPUs (AMD EPYC).", "searches for saddles and their ends with a learned potential, and not DFT (75 atoms): 24 s on one shared H100.", "rev-vdW-DF2 force constants of an adsorbate by finite differences in our DFT code, 2 runs (75 atoms): 296 to 359 s each on 16 vCPUs (AMD EPYC)."]}